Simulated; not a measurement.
{"formula": "UO2Br2·3H2O", "space_group": "P2_1/c", "property": "electric field gradients and quadrupole couplings", "method": {"name": "r²SCAN+rVV10", "program": "dft", "known_error": "In our tests on 74 crystals, 83 quadrupole couplings of various elements lay typically 10% from the measured ones, and within 25% four times in five, though small ones can be far off."}, "notes": ["The gradients are for atoms at rest. Vzz is the tensor's principal value of largest size. A coupling is the size of eQVzz/h, for the isotope's tabulated quadrupole moment Q (Stone, IAEA, INDC(NDS)-0833, 2021). A site's number counts its element's sites in the structure's order. The gradients are calculated with harder PAW data than usual, which can change the gradients at elements other than U by about a tenth.", "Spin–orbit coupling is left out, which can move the gradients at and beside U. In our tests it moved some heavy elements' by next to nothing, and Bi's in Bi₂Se₃ by over half.", "Our tests had no ²H. Where water or a CH₃, NH₃ or NH₄ group turns, a measured coupling is an average, and can be far smaller.", "The remaining notes are on the crystal's structure and ground state.", "Where empty 5f levels set the gap, that in r²SCAN+rVV10 can be far narrower than a hybrid functional's, and we haven't tested it against measurement.", "With spin–orbit coupling a gap in r²SCAN+rVV10 is usually too narrow, so it needn't be nearer the real one than the gap without."], "caution": "Some of these results are doubtful; see the notes after them.", "structure": {"cell": {"a": 9.508, "b": 6.407, "c": 12.785, "beta": 91.19}, "sites": [["U", "4e", 0.244, 0.0869, 0.4198], ["O", "4e", 0.0913, 0.2354, 0.4422], ["O", "4e", 0.1423, 0.7364, 0.4166], ["O", "4e", 0.2038, 0.559, 0.095], ["O", "4e", 0.3626, 0.2173, 0.0536], ["O", "4e", 0.4004, 0.56, 0.9038], ["H", "4e", 0.0466, 0.7001, 0.3949], ["H", "4e", 0.2039, 0.6343, 0.383], ["H", "4e", 0.1643, 0.6965, 0.1073], ["H", "4e", 0.2523, -0.016, 0.6596], ["H", "4e", 0.3126, 0.1403, 0.1077], ["H", "4e", 0.4535, 0.2635, 0.0822], ["Br", "4e", 0.1369, 0.0185, 0.2071], ["Br", "4e", 0.373, 0.0704, 0.8102]], "relaxed_in": "r²SCAN+rVV10", "starting_structure": "a measured one from the Crystallography Open Database"}, "values": {"sites": {"U": {"Vzz_1e21_V_per_m2": 91.0, "asymmetry": 0.16, "Vzz_axis": "towards a neighbouring O"}, "O1": {"Vzz_1e21_V_per_m2": -0.32, "asymmetry": 0.97, "isotope": "17O", "quadrupole_coupling_size_MHz": 0.2, "highest_NQR_line_MHz": 0.053}, "O2": {"Vzz_1e21_V_per_m2": -14.0, "asymmetry": 0.69, "isotope": "17O", "quadrupole_coupling_size_MHz": 8.69, "highest_NQR_line_MHz": 2.42}, "O3": {"Vzz_1e21_V_per_m2": -14.9, "asymmetry": 0.61, "isotope": "17O", "quadrupole_coupling_size_MHz": 9.19, "highest_NQR_line_MHz": 2.59}, "O4": {"Vzz_1e21_V_per_m2": -13.7, "asymmetry": 0.67, "isotope": "17O", "quadrupole_coupling_size_MHz": 8.49, "highest_NQR_line_MHz": 2.37}, "O5": {"Vzz_1e21_V_per_m2": 0.82, "asymmetry": 0.44, "isotope": "17O", "quadrupole_coupling_size_MHz": 0.508, "highest_NQR_line_MHz": 0.147}, "H1": {"Vzz_1e21_V_per_m2": 3.71, "asymmetry": 0.12, "isotope": "2H", "quadrupole_coupling_size_MHz": 0.257, "highest_NQR_line_MHz": 0.2}, "H2": {"Vzz_1e21_V_per_m2": 3.38, "asymmetry": 0.14, "isotope": "2H", "quadrupole_coupling_size_MHz": 0.233, "highest_NQR_line_MHz": 0.183}, "H3": {"Vzz_1e21_V_per_m2": 3.77, "asymmetry": 0.13, "isotope": "2H", "quadrupole_coupling_size_MHz": 0.261, "highest_NQR_line_MHz": 0.204}, "H4": {"Vzz_1e21_V_per_m2": 3.54, "asymmetry": 0.15, "isotope": "2H", "quadrupole_coupling_size_MHz": 0.244, "highest_NQR_line_MHz": 0.192}, "H5": {"Vzz_1e21_V_per_m2": 3.42, "asymmetry": 0.13, "isotope": "2H", "quadrupole_coupling_size_MHz": 0.236, "highest_NQR_line_MHz": 0.185}, "H6": {"Vzz_1e21_V_per_m2": 3.48, "asymmetry": 0.13, "isotope": "2H", "quadrupole_coupling_size_MHz": 0.24, "highest_NQR_line_MHz": 0.188}, "Br1": {"Vzz_1e21_V_per_m2": 11.0, "asymmetry": 0.29, "isotope": "79Br", "quadrupole_coupling_size_MHz": 81.9, "highest_NQR_line_MHz": 41.6}, "Br2": {"Vzz_1e21_V_per_m2": 9.19, "asymmetry": 0.21, "isotope": "79Br", "quadrupole_coupling_size_MHz": 68.6, "highest_NQR_line_MHz": 34.6}}}, "ground_state": {"method": "r²SCAN+rVV10", "program": "dft", "energy_above_hull_meV_per_atom": 0, "magnetic_order": "none"}, "notes_on_the_results": {"notes": ["Where the asymmetry is near 1, Vzz's sign and axis say little."]}, "run_times": {"this_property": ["r²SCAN+rVV10 single point with electric field gradients (56 atoms, 48 k-points, 800 eV cutoff): 3.3 min on 16 vCPUs (Intel Xeon)."]}}